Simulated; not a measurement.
{"formula": "Cu2ZnSiS4", "space_group": "Pc", "property": "Seebeck coefficient against doping and temperature", "of": {"carriers": "holes"}, "method": {"name": "Boltzmann equation at a constant relaxation time, on r²SCAN's bands with spin–orbit coupling", "program": "The DFT code and BoltzTraP2 26.3.1"}, "notes": ["BoltzTraP2 interpolated the bands from 170 k-points that symmetry leaves distinct, and misses further points near the edges by about 2 meV.", "Each mass is that of one parabolic band with as many holes and the same conductivity or Seebeck coefficient.", "The values without an axis are for grains of all orientations side by side. In so low a symmetry the axes are the conductivity's principal ones, which are found anew at each doping and temperature.", "While one sign of carrier conducts, the coefficient depends on how the relaxation time changes with energy, and not on its length. The second set of values has scattering in proportion to the density of states, which in doped crystals missed measurements by more, nearly always falling short, and sometimes had the wrong sign.", "Doping only moves the Fermi level in the static crystal's bands, which is crude at 10²¹ per cm³. Phonon drag and polarons are left out, and whether the crystal can be so doped or so heated isn't calculated.", "The remaining notes are on the crystal's structure and ground state.", "r²SCAN puts Cu's and Ag's filled d levels too high, so such a compound's gap is typically 0.6 to 1.1 eV too narrow, and can close."], "caution": "Some of these results are doubtful; see the notes after them.", "structure": {"cell": {"a": 6.112, "b": 6.368, "c": 9.575, "beta": 129.64}, "sites": [["Cu", "2a", 0, 0.1542, 0], ["Cu", "2a", 0.2458, 0.329, 0.7508], ["Zn", "2a", 0.747, 0.3254, 0.2467], ["Si", "2a", 0.5033, 0.1732, 0.499], ["S", "2a", 0.1566, 0.175, 0.5034], ["S", "2a", 0.3762, 0.3297, 0.2586], ["S", "2a", 0.6209, 0.1424, 0.9947], ["S", "2a", 0.8625, 0.3263, 0.7397]], "relaxed_in": "r²SCAN", "starting_structure": "a calculated one from the Materials Project"}, "values": {"net_doping_per_cm3": [1e+18, 1e+19, 1e+20, 1e+21], "seebeck_coefficient_microvolt_per_K": {"300 K": [596, 400, 222, 88], "600 K": [718, 520, 326, 152], "900 K": [779, 581, 384, 196]}, "seebeck_coefficient_with_scattering_by_density_of_states_microvolt_per_K": {"300 K": [493, 298, 128, 29], "600 K": [618, 421, 230, 73], "900 K": [690, 491, 296, 117]}, "seebeck_coefficient_by_axis_microvolt_per_K": {"best conducting": {"300 K": [561, 365, 189, 111], "600 K": [746, 548, 353, 174], "900 K": [800, 601, 404, 212]}, "second": {"300 K": [619, 422, 242, 83], "600 K": [683, 485, 292, 127], "900 K": [753, 555, 359, 178]}, "third": {"300 K": [637, 440, 250, 63], "600 K": [725, 527, 330, 144], "900 K": [775, 577, 379, 188]}}, "conductivity_over_relaxation_time_1e18_per_ohm_m_s": {"300 K": [0.017, 0.17, 1.6, 13], "600 K": [0.013, 0.13, 1.3, 11], "900 K": [0.01, 0.1, 1.0, 8.9]}, "conductivity_over_relaxation_time_by_axis_1e18_per_ohm_m_s": {"best conducting": {"300 K": [0.024, 0.24, 2.1, 16], "600 K": [0.015, 0.15, 1.5, 14], "900 K": [0.013, 0.13, 1.3, 12]}, "second": {"300 K": [0.015, 0.15, 1.5, 12], "600 K": [0.014, 0.14, 1.3, 9.4], "900 K": [0.0092, 0.092, 0.9, 7.3]}, "third": {"300 K": [0.012, 0.12, 1.2, 12], "600 K": [0.011, 0.11, 1.1, 9.4], "900 K": [0.0083, 0.083, 0.82, 7.3]}}, "fermi_level_below_the_valence_band_top_eV": {"300 K": [-0.11, -0.05, 0.02, 0.13], "600 K": [-0.29, -0.17, -0.05, 0.1], "900 K": [-0.51, -0.33, -0.15, 0.05]}, "conductivity_mass_in_electron_masses": {"300 K": [1.7, 1.7, 1.8, 2.1], "600 K": [2.1, 2.1, 2.2, 2.6], "900 K": [2.8, 2.8, 2.8, 3.2]}, "seebeck_mass_in_electron_masses": {"300 K": [2.2, 2.2, 2.5, 3.1], "600 K": [2.9, 2.9, 2.9, 3.1], "900 K": [3.0, 3.0, 3.1, 3.1]}, "highest_power_factor_over_relaxation_time_1e10_W_per_m_K2_s": {"300 K": 11, "600 K": 25, "900 K": 34}, "doping_at_that_power_factor_per_cm3": {"300 K": 5e+20, "600 K": 9e+20, "900 K": 1e+21}, "seebeck_coefficient_at_that_power_factor_microvolt_per_K": {"300 K": 121, "600 K": 157, "900 K": 196}, "gap_of_these_bands_eV": 2.12}, "ground_state": {"method": "r²SCAN", "program": "dft", "energy_above_hull_meV_per_atom": 0, "magnetic_order": "none"}, "notes_on_the_results": {"notes": ["The bands have a gap of 2.12 eV, against a gap of 2.13 eV without spin–orbit coupling.", "Within 0.3 eV of their top, the valence bands have maxima at Γ (one valley), at Γ (one valley, 0.05 eV lower), at the zone-boundary point k = (0, 0.5, 0) (one valley, 0.06 eV lower), at Γ (one valley, 0.12 eV lower) and further off at other points. Here k is in the reciprocal axes of the conventional cell. Valleys with a barrier of under 15 meV between them count as one.", "The highest power factor is sought among the dopings of 10¹⁷ to 10²¹ per cm³ that give the coefficient the carriers' own sign, and leave the Fermi level within 0.5 eV of the gap. At 900 K it is still rising at one of those limits."], "on_the_method": {"known_error": "In our only tests with gaps over 1 eV in r²SCAN, on three oxides and TiCoSb, whose gaps reach 2.2 eV, it fell short of all 14 measured coefficients, typically by a third."}}, "run_times": {"this_property": ["r²SCAN+SOC single point with band energies, 3 runs (16 atoms, 36 k-points): from 39 s (bands at 36 k-points) to 94 s (bands at 122 k-points) on 16 vCPUs (AMD EPYC), summing to 3.0 min.", "BoltzTraP2, band interpolation and Boltzmann transport (16 atoms, 34 bands, 170 irreducible k-points): 9 s on 4 vCPUs (AMD EPYC).", "BoltzTraP2, band interpolation and search for valleys (16 atoms, 34 bands, 170 irreducible k-points): 4 s on 4 vCPUs (AMD EPYC).", "Together these used 49 vCPU-minutes."]}}